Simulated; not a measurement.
{"series": "F atoms in place of O in amorphous InGaZnO₄ (cooled at 270 K/ps)", "what_changes": "the site, named by the metals about the O that was taken out", "about": "These values are gathered from the members' own records, and the series may have further members that aren't given here. A pair of members is compared in the methods that have both. The methods disagree on it if two put it in opposite orders, each by more than any stated margin, and it's otherwise too close to tell if one is within that margin. Signs are counted likewise. A percentage is null where the mean size is within the margin. Agreement between methods doesn't show that they're right.", "quantities": [{"quantity": "the level (+1/−1) from the conduction edge, in eV", "methods_and_checks": ["Plane-wave PAW DFT in our DFT code, in periodic amorphous cells of about 72 metal atoms that a learned potential quenched and r²SCAN relaxed. r²SCAN found the structures, and the hybrids are single points there. DD-PBE0 has 1/ε∞ of exact exchange, and HISS is a double range-separated hybrid. Each site is an O that was chosen at random, apart from its cell's others. \"HSE06, relaxed\" is no single point, but has each structure converged again in HSE06. At each charge DFT relaxed starting structures about the site. Where a first round of those gave a form of the wanted sort, with an even number of electrons, a learned potential proposed more. The lowest form of that sort was taken, which needn't be the lowest in the cell. Where hops were searched, it then settled, step by step, into any lower minimum that it reaches with its charge kept, either over less than 0.2 eV or, if that minimum is no hop away, by a way no higher than its lowest hop. The film wasn't annealed about it. At +1 it's the ion F⁻ at the chosen O's site, or within 2.5 Å of it. At −1, r²SCAN searched for a form that traps two further electrons on metals, of which one lies within 4.2 Å of that site or of the ion. Where there is none, or the level (+1/−1) lies over the conduction edge, it's a shallow donor as far as this search shows, and any such trap is at most metastable. Its starts had the ion at or beside its site, so that form and level are for an ion that has had no time to diffuse away. Parting into a neutral vacancy and a distant ion is often lower, and is estimated apart, where both were calculated. That adds the vacancy's formation energy to that of the added ion that is its cell's lowest in r²SCAN, with no interaction or barrier. Charge 0 wasn't searched, since all three traps of one electron that we tested gave it to the band in a larger cell. A formation energy has the Fermi level at the same method's conduction edge, counts F from ½F₂ and O from ½O₂ at rest, and has Kumagai and Oba's correction for a charge's images. A level (q/q′) is the Fermi level at which those charges' lowest forms tie. Unless they say otherwise, levels are counted from the same method's conduction edge in the perfect cell, with its atoms at rest, so a positive one is in the band. The valence edge is that cell's highest filled level, and a level under it means that the holes would rather be in the band. Two charges' forms may lie at different places, and what is calculated from both then includes the energy of that move. A site that has no such form, as one that traps nothing, has no value. At 30 sites of ten such defects in three compositions, r²SCAN's search was repeated with up to twice the starts and other random shakes. Of their 55 forms, 51 kept their energy within 0.05 eV. The other four differed by 0.3 to 0.5 eV (20 to 35% of r²SCAN's mean gap), two each way, so a search can miss a lower form. The two that fell were among the five traps beside F or Cl, so the level (+1/−1) may well be too high, there by 0.15 eV. In cells four times as large, relaxed again in r²SCAN at the lower cutoff and with no new search, 55 formation energies moved by 0.13 eV, and 39 levels by 0.12 (root mean squares; both about 9% of that gap). Those of charged added O, of two holes and of two trapped electrons moved by up to 0.5. At the same structures, 16 r²SCAN levels differed in VASP by 0.04 eV, and 47 formation energies by 0.08 (root mean squares; 3 and 6% of that gap). From each method's conduction edge, 27 two-electron levels of added O, and of N, F or Cl in an O's place, lay on average 0.60 eV higher in r²SCAN than in the RPA with G₀W₀'s edge, and 0.42 higher in HSE06 (20 and 14% of G₀W₀'s gap). DD-PBE0's and HISS's differed from the RPA's by 2 and 4% of it (root mean squares). No energy or level of this defect in an amorphous film was compared with a measurement, so those and their trends with composition are unchecked. In crystals, the enthalpies of making ZnF₂ and GaF₃ from their metals' oxides and F₂, with O₂ given off, were compared with measured ones, at 298 K and with r²SCAN's harmonic modes. HSE06's were 2.5% off (0.05 eV for each F; a root mean square), within our bar of 0.2 eV, r²SCAN's and DD-PBE0's 3%, and HISS's 6%. In crystalline In₂O₃ and ZnO, r²SCAN's search found no form that traps further electrons. That agrees with measured films of In₂O₃ and (Mg,Zn)O, in which F is a shallow donor, though most of their F gives no carrier. HSE06's gap of amorphous InGaZnO₄ is 21% under measured ones, and DD-PBE0's and HISS's are 8 to 9% over."], "members": [{"member": "cell 1, site 118 (In2GaZn)", "note": "One of its forms is shallow in r²SCAN.", "r²SCAN": 0.8}, {"member": "cell 1, site 146 (InGaZn2)", "note": "One of its forms is shallow in r²SCAN."}, {"member": "cell 2, site 133 (InGaZn2)", "note": "Its defect led to a lower form of the cell. One of its forms is shallow in r²SCAN."}, {"member": "cell 2, site 146 (InGaZn2)", "r²SCAN": 0.61}, {"member": "cell 3, site 101 (In2Ga)", "note": "One of its forms is shallow in r²SCAN."}, {"member": "cell 3, site 167 (In2Zn2)", "note": "A form of it settled lower while its hops were searched. One of its forms is shallow in r²SCAN."}, {"member": "cell 4, site 121 (InGa2Zn)", "r²SCAN": 0.8}, {"member": "cell 4, site 79 (InGaZn2)", "note": "One of its forms is shallow in r²SCAN."}, {"member": "cell 5, site 122 (InGa2)", "note": "Its defect led to a lower form of the cell. A form of it settled lower while its hops were searched.", "r²SCAN": 0.84}, {"member": "cell 5, site 145 (In2Ga)", "note": "Its defect led to a lower form of the cell. A form of it settled lower while its hops were searched. One of its forms is shallow in r²SCAN."}, {"member": "cell 6, site 118 (In2Ga)", "note": "One of its forms is shallow in r²SCAN."}, {"member": "cell 6, site 80 (In2Zn)", "note": "One of its forms is shallow in r²SCAN."}, {"member": "cell 7, site 145 (In2GaZn)", "note": "A form of it settled lower while its hops were searched. One of its forms is shallow in r²SCAN."}, {"member": "cell 7, site 73 (In2Ga2)", "note": "A form of it settled lower while its hops were searched. One of its forms is shallow in r²SCAN."}, {"member": "cell 8, site 107 (GaZn3)", "note": "One of its forms is shallow in r²SCAN."}, {"member": "cell 8, site 125 (InZn3)", "r²SCAN": 0.33}]}, {"quantity": "the formation energy at charge +1, in eV", "methods_and_checks": ["Plane-wave PAW DFT in our DFT code, in periodic amorphous cells of about 72 metal atoms that a learned potential quenched and r²SCAN relaxed. r²SCAN found the structures, and the hybrids are single points there. DD-PBE0 has 1/ε∞ of exact exchange, and HISS is a double range-separated hybrid. Each site is an O that was chosen at random, apart from its cell's others. \"HSE06, relaxed\" is no single point, but has each structure converged again in HSE06. At each charge DFT relaxed starting structures about the site. Where a first round of those gave a form of the wanted sort, with an even number of electrons, a learned potential proposed more. The lowest form of that sort was taken, which needn't be the lowest in the cell. Where hops were searched, it then settled, step by step, into any lower minimum that it reaches with its charge kept, either over less than 0.2 eV or, if that minimum is no hop away, by a way no higher than its lowest hop. The film wasn't annealed about it. At +1 it's the ion F⁻ at the chosen O's site, or within 2.5 Å of it. At −1, r²SCAN searched for a form that traps two further electrons on metals, of which one lies within 4.2 Å of that site or of the ion. Where there is none, or the level (+1/−1) lies over the conduction edge, it's a shallow donor as far as this search shows, and any such trap is at most metastable. Its starts had the ion at or beside its site, so that form and level are for an ion that has had no time to diffuse away. Parting into a neutral vacancy and a distant ion is often lower, and is estimated apart, where both were calculated. That adds the vacancy's formation energy to that of the added ion that is its cell's lowest in r²SCAN, with no interaction or barrier. Charge 0 wasn't searched, since all three traps of one electron that we tested gave it to the band in a larger cell. A formation energy has the Fermi level at the same method's conduction edge, counts F from ½F₂ and O from ½O₂ at rest, and has Kumagai and Oba's correction for a charge's images. A level (q/q′) is the Fermi level at which those charges' lowest forms tie. Unless they say otherwise, levels are counted from the same method's conduction edge in the perfect cell, with its atoms at rest, so a positive one is in the band. The valence edge is that cell's highest filled level, and a level under it means that the holes would rather be in the band. Two charges' forms may lie at different places, and what is calculated from both then includes the energy of that move. A site that has no such form, as one that traps nothing, has no value. At 30 sites of ten such defects in three compositions, r²SCAN's search was repeated with up to twice the starts and other random shakes. Of their 55 forms, 51 kept their energy within 0.05 eV. The other four differed by 0.3 to 0.5 eV (20 to 35% of r²SCAN's mean gap), two each way, so a search can miss a lower form. The two that fell were among the five traps beside F or Cl, so the level (+1/−1) may well be too high, there by 0.15 eV. In cells four times as large, relaxed again in r²SCAN at the lower cutoff and with no new search, 55 formation energies moved by 0.13 eV, and 39 levels by 0.12 (root mean squares; both about 9% of that gap). Those of charged added O, of two holes and of two trapped electrons moved by up to 0.5. At the same structures, 16 r²SCAN levels differed in VASP by 0.04 eV, and 47 formation energies by 0.08 (root mean squares; 3 and 6% of that gap). From each method's conduction edge, 27 two-electron levels of added O, and of N, F or Cl in an O's place, lay on average 0.60 eV higher in r²SCAN than in the RPA with G₀W₀'s edge, and 0.42 higher in HSE06 (20 and 14% of G₀W₀'s gap). DD-PBE0's and HISS's differed from the RPA's by 2 and 4% of it (root mean squares). No energy or level of this defect in an amorphous film was compared with a measurement, so those and their trends with composition are unchecked. In crystals, the enthalpies of making ZnF₂ and GaF₃ from their metals' oxides and F₂, with O₂ given off, were compared with measured ones, at 298 K and with r²SCAN's harmonic modes. HSE06's were 2.5% off (0.05 eV for each F; a root mean square), within our bar of 0.2 eV, r²SCAN's and DD-PBE0's 3%, and HISS's 6%. In crystalline In₂O₃ and ZnO, r²SCAN's search found no form that traps further electrons. That agrees with measured films of In₂O₃ and (Mg,Zn)O, in which F is a shallow donor, though most of their F gives no carrier. HSE06's gap of amorphous InGaZnO₄ is 21% under measured ones, and DD-PBE0's and HISS's are 8 to 9% over."], "members": [{"member": "cell 1, site 118 (In2GaZn)", "r²SCAN": -0.43}, {"member": "cell 1, site 146 (InGaZn2)", "note": "Its own metals are InGaZn.", "r²SCAN": -1.05}, {"member": "cell 2, site 133 (InGaZn2)", "note": "Its own metals are Zn2. Its defect led to a lower form of the cell.", "r²SCAN": -1.5}, {"member": "cell 2, site 146 (InGaZn2)", "note": "Its own metals are GaZn2.", "r²SCAN": -0.61}, {"member": "cell 3, site 101 (In2Ga)", "note": "Its own metals are InGa.", "r²SCAN": -1.36}, {"member": "cell 3, site 167 (In2Zn2)", "note": "Its own metals are In2Zn. A form of it settled lower while its hops were searched.", "r²SCAN": -1.41}, {"member": "cell 4, site 121 (InGa2Zn)", "note": "Its own metals are InGaZn. "}, {"member": "cell 4, site 79 (InGaZn2)", "note": "Its own metals are InGaZn.", "r²SCAN": -0.61}, {"member": "cell 5, site 122 (InGa2)", "note": "Its own metals are InGa. Its defect led to a lower form of the cell. A form of it settled lower while its hops were searched.", "r²SCAN": -1.23}, {"member": "cell 5, site 145 (In2Ga)", "note": "Its own metals are In2. Its defect led to a lower form of the cell. A form of it settled lower while its hops were searched.", "r²SCAN": -1.13}, {"member": "cell 6, site 118 (In2Ga)", "note": "Its own metals are InGa.", "r²SCAN": -1.19}, {"member": "cell 6, site 80 (In2Zn)", "r²SCAN": -1.73}, {"member": "cell 7, site 145 (In2GaZn)", "note": "Its own metals are InZn. A form of it settled lower while its hops were searched.", "r²SCAN": -1.01}, {"member": "cell 7, site 73 (In2Ga2)", "note": "Its own metals are InGa. A form of it settled lower while its hops were searched.", "r²SCAN": -1.11}, {"member": "cell 8, site 107 (GaZn3)", "note": "Its own metals are GaZn2. ", "r²SCAN": -1.33}, {"member": "cell 8, site 125 (InZn3)"}]}, {"quantity": "the formation energy at charge −1, in eV", "methods_and_checks": ["Plane-wave PAW DFT in our DFT code, in periodic amorphous cells of about 72 metal atoms that a learned potential quenched and r²SCAN relaxed. r²SCAN found the structures, and the hybrids are single points there. DD-PBE0 has 1/ε∞ of exact exchange, and HISS is a double range-separated hybrid. Each site is an O that was chosen at random, apart from its cell's others. \"HSE06, relaxed\" is no single point, but has each structure converged again in HSE06. At each charge DFT relaxed starting structures about the site. Where a first round of those gave a form of the wanted sort, with an even number of electrons, a learned potential proposed more. The lowest form of that sort was taken, which needn't be the lowest in the cell. Where hops were searched, it then settled, step by step, into any lower minimum that it reaches with its charge kept, either over less than 0.2 eV or, if that minimum is no hop away, by a way no higher than its lowest hop. The film wasn't annealed about it. At +1 it's the ion F⁻ at the chosen O's site, or within 2.5 Å of it. At −1, r²SCAN searched for a form that traps two further electrons on metals, of which one lies within 4.2 Å of that site or of the ion. Where there is none, or the level (+1/−1) lies over the conduction edge, it's a shallow donor as far as this search shows, and any such trap is at most metastable. Its starts had the ion at or beside its site, so that form and level are for an ion that has had no time to diffuse away. Parting into a neutral vacancy and a distant ion is often lower, and is estimated apart, where both were calculated. That adds the vacancy's formation energy to that of the added ion that is its cell's lowest in r²SCAN, with no interaction or barrier. Charge 0 wasn't searched, since all three traps of one electron that we tested gave it to the band in a larger cell. A formation energy has the Fermi level at the same method's conduction edge, counts F from ½F₂ and O from ½O₂ at rest, and has Kumagai and Oba's correction for a charge's images. A level (q/q′) is the Fermi level at which those charges' lowest forms tie. Unless they say otherwise, levels are counted from the same method's conduction edge in the perfect cell, with its atoms at rest, so a positive one is in the band. The valence edge is that cell's highest filled level, and a level under it means that the holes would rather be in the band. Two charges' forms may lie at different places, and what is calculated from both then includes the energy of that move. A site that has no such form, as one that traps nothing, has no value. At 30 sites of ten such defects in three compositions, r²SCAN's search was repeated with up to twice the starts and other random shakes. Of their 55 forms, 51 kept their energy within 0.05 eV. The other four differed by 0.3 to 0.5 eV (20 to 35% of r²SCAN's mean gap), two each way, so a search can miss a lower form. The two that fell were among the five traps beside F or Cl, so the level (+1/−1) may well be too high, there by 0.15 eV. In cells four times as large, relaxed again in r²SCAN at the lower cutoff and with no new search, 55 formation energies moved by 0.13 eV, and 39 levels by 0.12 (root mean squares; both about 9% of that gap). Those of charged added O, of two holes and of two trapped electrons moved by up to 0.5. At the same structures, 16 r²SCAN levels differed in VASP by 0.04 eV, and 47 formation energies by 0.08 (root mean squares; 3 and 6% of that gap). From each method's conduction edge, 27 two-electron levels of added O, and of N, F or Cl in an O's place, lay on average 0.60 eV higher in r²SCAN than in the RPA with G₀W₀'s edge, and 0.42 higher in HSE06 (20 and 14% of G₀W₀'s gap). DD-PBE0's and HISS's differed from the RPA's by 2 and 4% of it (root mean squares). No energy or level of this defect in an amorphous film was compared with a measurement, so those and their trends with composition are unchecked. In crystals, the enthalpies of making ZnF₂ and GaF₃ from their metals' oxides and F₂, with O₂ given off, were compared with measured ones, at 298 K and with r²SCAN's harmonic modes. HSE06's were 2.5% off (0.05 eV for each F; a root mean square), within our bar of 0.2 eV, r²SCAN's and DD-PBE0's 3%, and HISS's 6%. In crystalline In₂O₃ and ZnO, r²SCAN's search found no form that traps further electrons. That agrees with measured films of In₂O₃ and (Mg,Zn)O, in which F is a shallow donor, though most of their F gives no carrier. HSE06's gap of amorphous InGaZnO₄ is 21% under measured ones, and DD-PBE0's and HISS's are 8 to 9% over."], "members": [{"member": "cell 1, site 118 (In2GaZn)", "note": "Its own metals are InGaZn. One of its forms is shallow in r²SCAN."}, {"member": "cell 1, site 146 (InGaZn2)", "note": "Its own metals are InGaZn. One of its forms is shallow in r²SCAN."}, {"member": "cell 2, site 133 (InGaZn2)", "note": "Its own metals are Zn2. Its defect led to a lower form of the cell. One of its forms is shallow in r²SCAN.", "r²SCAN": -0.05}, {"member": "cell 2, site 146 (InGaZn2)", "note": "Its own metals are Zn2."}, {"member": "cell 3, site 101 (In2Ga)", "note": "Its own metals are InGa. One of its forms is shallow in r²SCAN.", "r²SCAN": 0.09}, {"member": "cell 3, site 167 (In2Zn2)", "note": "Its own metals are InZn2. One of its forms is shallow in r²SCAN."}, {"member": "cell 4, site 121 (InGa2Zn)", "note": "Its own metals are Ga2Zn. ", "r²SCAN": 0.82}, {"member": "cell 4, site 79 (InGaZn2)", "note": "Its own metals are InGaZn. One of its forms is shallow in r²SCAN."}, {"member": "cell 5, site 122 (InGa2)", "note": "Its own metals are Ga. Its defect led to a lower form of the cell. "}, {"member": "cell 5, site 145 (In2Ga)", "note": "Its defect led to a lower form of the cell. One of its forms is shallow in r²SCAN."}, {"member": "cell 6, site 118 (In2Ga)", "note": "One of its forms is shallow in r²SCAN."}, {"member": "cell 6, site 80 (In2Zn)", "note": "Its own metals are InZn. One of its forms is shallow in r²SCAN."}, {"member": "cell 7, site 145 (In2GaZn)", "note": "Its own metals are In2. One of its forms is shallow in r²SCAN."}, {"member": "cell 7, site 73 (In2Ga2)", "note": "Its own metals are In2Ga. One of its forms is shallow in r²SCAN."}, {"member": "cell 8, site 107 (GaZn3)", "note": "Its own metals are GaZn2. One of its forms is shallow in r²SCAN."}, {"member": "cell 8, site 125 (InZn3)", "r²SCAN": -0.06}]}, {"quantity": "the Fermi level at which the ion at charge +1 would take two electrons and part into a neutral vacancy and a distant ion, from the conduction edge, in eV", "methods_and_checks": ["Plane-wave PAW DFT in our DFT code, in periodic amorphous cells of about 72 metal atoms that a learned potential quenched and r²SCAN relaxed. r²SCAN found the structures, and the hybrids are single points there. DD-PBE0 has 1/ε∞ of exact exchange, and HISS is a double range-separated hybrid. Each site is an O that was chosen at random, apart from its cell's others. \"HSE06, relaxed\" is no single point, but has each structure converged again in HSE06. At each charge DFT relaxed starting structures about the site. Where a first round of those gave a form of the wanted sort, with an even number of electrons, a learned potential proposed more. The lowest form of that sort was taken, which needn't be the lowest in the cell. Where hops were searched, it then settled, step by step, into any lower minimum that it reaches with its charge kept, either over less than 0.2 eV or, if that minimum is no hop away, by a way no higher than its lowest hop. The film wasn't annealed about it. At +1 it's the ion F⁻ at the chosen O's site, or within 2.5 Å of it. At −1, r²SCAN searched for a form that traps two further electrons on metals, of which one lies within 4.2 Å of that site or of the ion. Where there is none, or the level (+1/−1) lies over the conduction edge, it's a shallow donor as far as this search shows, and any such trap is at most metastable. Its starts had the ion at or beside its site, so that form and level are for an ion that has had no time to diffuse away. Parting into a neutral vacancy and a distant ion is often lower, and is estimated apart, where both were calculated. That adds the vacancy's formation energy to that of the added ion that is its cell's lowest in r²SCAN, with no interaction or barrier. Charge 0 wasn't searched, since all three traps of one electron that we tested gave it to the band in a larger cell. A formation energy has the Fermi level at the same method's conduction edge, counts F from ½F₂ and O from ½O₂ at rest, and has Kumagai and Oba's correction for a charge's images. A level (q/q′) is the Fermi level at which those charges' lowest forms tie. Unless they say otherwise, levels are counted from the same method's conduction edge in the perfect cell, with its atoms at rest, so a positive one is in the band. The valence edge is that cell's highest filled level, and a level under it means that the holes would rather be in the band. Two charges' forms may lie at different places, and what is calculated from both then includes the energy of that move. A site that has no such form, as one that traps nothing, has no value. At 30 sites of ten such defects in three compositions, r²SCAN's search was repeated with up to twice the starts and other random shakes. Of their 55 forms, 51 kept their energy within 0.05 eV. The other four differed by 0.3 to 0.5 eV (20 to 35% of r²SCAN's mean gap), two each way, so a search can miss a lower form. The two that fell were among the five traps beside F or Cl, so the level (+1/−1) may well be too high, there by 0.15 eV. In cells four times as large, relaxed again in r²SCAN at the lower cutoff and with no new search, 55 formation energies moved by 0.13 eV, and 39 levels by 0.12 (root mean squares; both about 9% of that gap). Those of charged added O, of two holes and of two trapped electrons moved by up to 0.5. At the same structures, 16 r²SCAN levels differed in VASP by 0.04 eV, and 47 formation energies by 0.08 (root mean squares; 3 and 6% of that gap). From each method's conduction edge, 27 two-electron levels of added O, and of N, F or Cl in an O's place, lay on average 0.60 eV higher in r²SCAN than in the RPA with G₀W₀'s edge, and 0.42 higher in HSE06 (20 and 14% of G₀W₀'s gap). DD-PBE0's and HISS's differed from the RPA's by 2 and 4% of it (root mean squares). No energy or level of this defect in an amorphous film was compared with a measurement, so those and their trends with composition are unchecked. In crystals, the enthalpies of making ZnF₂ and GaF₃ from their metals' oxides and F₂, with O₂ given off, were compared with measured ones, at 298 K and with r²SCAN's harmonic modes. HSE06's were 2.5% off (0.05 eV for each F; a root mean square), within our bar of 0.2 eV, r²SCAN's and DD-PBE0's 3%, and HISS's 6%. In crystalline In₂O₃ and ZnO, r²SCAN's search found no form that traps further electrons. That agrees with measured films of In₂O₃ and (Mg,Zn)O, in which F is a shallow donor, though most of their F gives no carrier. HSE06's gap of amorphous InGaZnO₄ is 21% under measured ones, and DD-PBE0's and HISS's are 8 to 9% over."], "members": [{"member": "cell 1, site 118 (In2GaZn)", "r²SCAN": 0.36}, {"member": "cell 1, site 146 (InGaZn2)", "r²SCAN": 0.73}, {"member": "cell 2, site 146 (InGaZn2)", "r²SCAN": 0.63}, {"member": "cell 3, site 101 (In2Ga)", "r²SCAN": 0.63}, {"member": "cell 3, site 167 (In2Zn2)", "note": "A form of it settled lower while its hops were searched.", "r²SCAN": 0.88}, {"member": "cell 4, site 79 (InGaZn2)", "r²SCAN": 0.6}, {"member": "cell 6, site 118 (In2Ga)", "r²SCAN": 0.7}, {"member": "cell 6, site 80 (In2Zn)"}, {"member": "cell 7, site 145 (In2GaZn)", "note": "A form of it settled lower while its hops were searched.", "r²SCAN": 0.42}, {"member": "cell 7, site 73 (In2Ga2)", "note": "A form of it settled lower while its hops were searched.", "r²SCAN": 0.9}, {"member": "cell 8, site 125 (InZn3)", "r²SCAN": 0.54}]}, {"quantity": "the energy of filling the same site's vacancy from ½F₂, from charge 0 to +1, with electrons at the conduction edge, in eV", "methods_and_checks": ["Plane-wave PAW DFT in our DFT code, in periodic amorphous cells of about 72 metal atoms that a learned potential quenched and r²SCAN relaxed. r²SCAN found the structures, and the hybrids are single points there. DD-PBE0 has 1/ε∞ of exact exchange, and HISS is a double range-separated hybrid. Each site is an O that was chosen at random, apart from its cell's others. \"HSE06, relaxed\" is no single point, but has each structure converged again in HSE06. At each charge DFT relaxed starting structures about the site. Where a first round of those gave a form of the wanted sort, with an even number of electrons, a learned potential proposed more. The lowest form of that sort was taken, which needn't be the lowest in the cell. Where hops were searched, it then settled, step by step, into any lower minimum that it reaches with its charge kept, either over less than 0.2 eV or, if that minimum is no hop away, by a way no higher than its lowest hop. The film wasn't annealed about it. At +1 it's the ion F⁻ at the chosen O's site, or within 2.5 Å of it. At −1, r²SCAN searched for a form that traps two further electrons on metals, of which one lies within 4.2 Å of that site or of the ion. Where there is none, or the level (+1/−1) lies over the conduction edge, it's a shallow donor as far as this search shows, and any such trap is at most metastable. Its starts had the ion at or beside its site, so that form and level are for an ion that has had no time to diffuse away. Parting into a neutral vacancy and a distant ion is often lower, and is estimated apart, where both were calculated. That adds the vacancy's formation energy to that of the added ion that is its cell's lowest in r²SCAN, with no interaction or barrier. Charge 0 wasn't searched, since all three traps of one electron that we tested gave it to the band in a larger cell. A formation energy has the Fermi level at the same method's conduction edge, counts F from ½F₂ and O from ½O₂ at rest, and has Kumagai and Oba's correction for a charge's images. A level (q/q′) is the Fermi level at which those charges' lowest forms tie. Unless they say otherwise, levels are counted from the same method's conduction edge in the perfect cell, with its atoms at rest, so a positive one is in the band. The valence edge is that cell's highest filled level, and a level under it means that the holes would rather be in the band. Two charges' forms may lie at different places, and what is calculated from both then includes the energy of that move. A site that has no such form, as one that traps nothing, has no value. At 30 sites of ten such defects in three compositions, r²SCAN's search was repeated with up to twice the starts and other random shakes. Of their 55 forms, 51 kept their energy within 0.05 eV. The other four differed by 0.3 to 0.5 eV (20 to 35% of r²SCAN's mean gap), two each way, so a search can miss a lower form. The two that fell were among the five traps beside F or Cl, so the level (+1/−1) may well be too high, there by 0.15 eV. In cells four times as large, relaxed again in r²SCAN at the lower cutoff and with no new search, 55 formation energies moved by 0.13 eV, and 39 levels by 0.12 (root mean squares; both about 9% of that gap). Those of charged added O, of two holes and of two trapped electrons moved by up to 0.5. At the same structures, 16 r²SCAN levels differed in VASP by 0.04 eV, and 47 formation energies by 0.08 (root mean squares; 3 and 6% of that gap). From each method's conduction edge, 27 two-electron levels of added O, and of N, F or Cl in an O's place, lay on average 0.60 eV higher in r²SCAN than in the RPA with G₀W₀'s edge, and 0.42 higher in HSE06 (20 and 14% of G₀W₀'s gap). DD-PBE0's and HISS's differed from the RPA's by 2 and 4% of it (root mean squares). No energy or level of this defect in an amorphous film was compared with a measurement, so those and their trends with composition are unchecked. In crystals, the enthalpies of making ZnF₂ and GaF₃ from their metals' oxides and F₂, with O₂ given off, were compared with measured ones, at 298 K and with r²SCAN's harmonic modes. HSE06's were 2.5% off (0.05 eV for each F; a root mean square), within our bar of 0.2 eV, r²SCAN's and DD-PBE0's 3%, and HISS's 6%. In crystalline In₂O₃ and ZnO, r²SCAN's search found no form that traps further electrons. That agrees with measured films of In₂O₃ and (Mg,Zn)O, in which F is a shallow donor, though most of their F gives no carrier. HSE06's gap of amorphous InGaZnO₄ is 21% under measured ones, and DD-PBE0's and HISS's are 8 to 9% over."], "members": [{"member": "cell 1, site 118 (In2GaZn)", "r²SCAN": -4.64}, {"member": "cell 1, site 146 (InGaZn2)", "r²SCAN": -5.38}, {"member": "cell 2, site 146 (InGaZn2)", "r²SCAN": -4.61}, {"member": "cell 3, site 101 (In2Ga)", "r²SCAN": -4.79}, {"member": "cell 3, site 167 (In2Zn2)", "r²SCAN": -5.29}, {"member": "cell 4, site 79 (InGaZn2)", "r²SCAN": -4.76}, {"member": "cell 6, site 118 (In2Ga)", "r²SCAN": -4.58}, {"member": "cell 6, site 80 (In2Zn)", "r²SCAN": -5.15}, {"member": "cell 7, site 145 (In2GaZn)", "r²SCAN": -4.16}, {"member": "cell 7, site 73 (In2Ga2)", "r²SCAN": -5.13}, {"member": "cell 8, site 125 (InZn3)", "r²SCAN": -4.22}], "agreement": {"margin": 0.05, "all methods": {"on_each_member's_sign": {"agree": 11, "disagree": 0}, "on_each_pair's_order": {"agree": 46, "disagree": 1, "too_close_to_tell": 8}}}}, {"quantity": "the energy of filling the same site's vacancy from ½F₂, from charge +2 to +1, with electrons at the conduction edge, in eV", "methods_and_checks": ["Plane-wave PAW DFT in our DFT code, in periodic amorphous cells of about 72 metal atoms that a learned potential quenched and r²SCAN relaxed. r²SCAN found the structures, and the hybrids are single points there. DD-PBE0 has 1/ε∞ of exact exchange, and HISS is a double range-separated hybrid. Each site is an O that was chosen at random, apart from its cell's others. \"HSE06, relaxed\" is no single point, but has each structure converged again in HSE06. At each charge DFT relaxed starting structures about the site. Where a first round of those gave a form of the wanted sort, with an even number of electrons, a learned potential proposed more. The lowest form of that sort was taken, which needn't be the lowest in the cell. Where hops were searched, it then settled, step by step, into any lower minimum that it reaches with its charge kept, either over less than 0.2 eV or, if that minimum is no hop away, by a way no higher than its lowest hop. The film wasn't annealed about it. At +1 it's the ion F⁻ at the chosen O's site, or within 2.5 Å of it. At −1, r²SCAN searched for a form that traps two further electrons on metals, of which one lies within 4.2 Å of that site or of the ion. Where there is none, or the level (+1/−1) lies over the conduction edge, it's a shallow donor as far as this search shows, and any such trap is at most metastable. Its starts had the ion at or beside its site, so that form and level are for an ion that has had no time to diffuse away. Parting into a neutral vacancy and a distant ion is often lower, and is estimated apart, where both were calculated. That adds the vacancy's formation energy to that of the added ion that is its cell's lowest in r²SCAN, with no interaction or barrier. Charge 0 wasn't searched, since all three traps of one electron that we tested gave it to the band in a larger cell. A formation energy has the Fermi level at the same method's conduction edge, counts F from ½F₂ and O from ½O₂ at rest, and has Kumagai and Oba's correction for a charge's images. A level (q/q′) is the Fermi level at which those charges' lowest forms tie. Unless they say otherwise, levels are counted from the same method's conduction edge in the perfect cell, with its atoms at rest, so a positive one is in the band. The valence edge is that cell's highest filled level, and a level under it means that the holes would rather be in the band. Two charges' forms may lie at different places, and what is calculated from both then includes the energy of that move. A site that has no such form, as one that traps nothing, has no value. At 30 sites of ten such defects in three compositions, r²SCAN's search was repeated with up to twice the starts and other random shakes. Of their 55 forms, 51 kept their energy within 0.05 eV. The other four differed by 0.3 to 0.5 eV (20 to 35% of r²SCAN's mean gap), two each way, so a search can miss a lower form. The two that fell were among the five traps beside F or Cl, so the level (+1/−1) may well be too high, there by 0.15 eV. In cells four times as large, relaxed again in r²SCAN at the lower cutoff and with no new search, 55 formation energies moved by 0.13 eV, and 39 levels by 0.12 (root mean squares; both about 9% of that gap). Those of charged added O, of two holes and of two trapped electrons moved by up to 0.5. At the same structures, 16 r²SCAN levels differed in VASP by 0.04 eV, and 47 formation energies by 0.08 (root mean squares; 3 and 6% of that gap). From each method's conduction edge, 27 two-electron levels of added O, and of N, F or Cl in an O's place, lay on average 0.60 eV higher in r²SCAN than in the RPA with G₀W₀'s edge, and 0.42 higher in HSE06 (20 and 14% of G₀W₀'s gap). DD-PBE0's and HISS's differed from the RPA's by 2 and 4% of it (root mean squares). No energy or level of this defect in an amorphous film was compared with a measurement, so those and their trends with composition are unchecked. In crystals, the enthalpies of making ZnF₂ and GaF₃ from their metals' oxides and F₂, with O₂ given off, were compared with measured ones, at 298 K and with r²SCAN's harmonic modes. HSE06's were 2.5% off (0.05 eV for each F; a root mean square), within our bar of 0.2 eV, r²SCAN's and DD-PBE0's 3%, and HISS's 6%. In crystalline In₂O₃ and ZnO, r²SCAN's search found no form that traps further electrons. That agrees with measured films of In₂O₃ and (Mg,Zn)O, in which F is a shallow donor, though most of their F gives no carrier. HSE06's gap of amorphous InGaZnO₄ is 21% under measured ones, and DD-PBE0's and HISS's are 8 to 9% over."], "members": [{"member": "cell 1, site 118 (In2GaZn)", "r²SCAN": -4.45}, {"member": "cell 1, site 146 (InGaZn2)", "r²SCAN": -3.92}, {"member": "cell 2, site 146 (InGaZn2)", "r²SCAN": -4.85}, {"member": "cell 3, site 101 (In2Ga)", "r²SCAN": -4.61}, {"member": "cell 3, site 167 (In2Zn2)", "r²SCAN": -5.46}, {"member": "cell 4, site 79 (InGaZn2)", "r²SCAN": -5.49}, {"member": "cell 6, site 118 (In2Ga)", "r²SCAN": -4.14}, {"member": "cell 6, site 80 (In2Zn)", "r²SCAN": -4.5}, {"member": "cell 7, site 145 (In2GaZn)", "r²SCAN": -4.35}, {"member": "cell 7, site 73 (In2Ga2)", "r²SCAN": -3.73}, {"member": "cell 8, site 125 (InZn3)", "r²SCAN": -4.43}], "agreement": {"margin": 0.05, "all methods": {"on_each_member's_sign": {"agree": 11, "disagree": 0}, "on_each_pair's_order": {"agree": 50, "disagree": 2, "too_close_to_tell": 3}}}}, {"quantity": "the barrier of the lowest hop found at charge +1 (F moves to another place), in eV"}]}